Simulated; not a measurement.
{"molecule": "CuCp(PF3)", "what": "How (cyclopentadienyl)(trifluorophosphine)copper ionises, takes up an electron and breaks into ions, in the gas", "formula": "C5H5CuF3P", "ligands": {"Cp": "cyclopentadienyl", "PF3": "trifluorophosphine"}, "about": "Each species is calculated as one molecule in vacuum, in its lowest form found. Molecules are chosen to fill series, and some have never been made.", "series": ["The ions of MCp(PF3), in the gas", "The ions of Cu(PF3)X, in the gas", "The ions of CuCpL (L neutral), in the gas", "Ions by the loss of Cp from MCp(PF3), in the gas", "Ions by the loss of X from Cu(PF3)X, in the gas", "Ions by the loss of Cp from CuCpL (L neutral), in the gas", "Ions by the loss of PF3 from MCp(PF3), in the gas", "Ions by the loss of PF3 from Cu(PF3)X, in the gas", "Ions by the loss of L from CuCpL (L neutral), in the gas"], "method": {"program": "PySCF 2.15.1, with density fitting. Our own code converges most of its orbitals, by direct minimisation, moves the atoms, and does some of its sums in a faster order.", "structures": "Relaxed in ωB97X-D3(BJ) and def2-TZVP (def2-SVP on C and H past 12 atoms), with core potentials beyond Kr, and with diffuse s and p functions for an anion. Differences of its forces gave the harmonic vibrations. Hirshfeld's charges and spins rest on spherical, spin-restricted Hartree–Fock atoms in their ground configurations, with fractional fillings.", "search": "A neutral's shapes, conformers and spins were searched with the learned potential OrbMol-v2, and then with DFT. Each ion was relaxed in its likely spins, first in def2-SVP, from the neutral's structure, from forms that the potential proposed and, with up to 8 atoms, from stretched and bent ones. It's the lowest form that any start reached, even if its bonds changed. Other isomers weren't searched for, and may lie lower. For Cu(PF3), a low form with other bonds that the search had passed over was then tried in ωB97M-V. Whatever its spin, such a further form is given only if, with the shared terms, it's over 0.05 eV below the first in ωB97M-V, and below it in another functional too.", "energies": "Differences of single points on those structures, with all electrons and scalar relativity (X2C), in x2c-TZVPPall with diffuse s, p and d functions (on H, x2c-TZVPall with a diffuse s). Each electronic state is the lowest found in ωB97X-D3(BJ), and the other methods start from it. Open shells are unrestricted, and so is a singlet where that was found to lower it. The main method is ωB97M-V, whose VV10 term is added after convergence, and B2GP-PLYP is a double hybrid. Each species has the spin that is lowest in ωB97M-V, unless all three other functionals put another lower. PBE0, and r²SCAN more so, tend to spread a hole or an extra electron too widely, which makes such ions too stable. An anion counts only if it holds its electron, in ωB97M-V and at its own structure, since the energy of one that doesn't depends on the basis.", "shared_terms": "Every method's value includes the same spin–orbit shift, from two-component X2C with Boettger's screening, in a split-valence basis, with 30% exact and 70% non-collinear Slater exchange, whose spin part is scaled where a transition metal's spin would otherwise change. In tests that scaling itself lowered a state by up to 0.14 eV (2% of an ionisation energy), and which states had it isn't recorded. The shift can also miss much of a degenerate level's lowering, which matters most in small radicals of heavy metals. Adiabatic values and thresholds are for 0 K, with the same unscaled zero-point energies. Vertical ones have none. An affinity is positive where the anion lies below the neutral.", "neutrals_whose_search_was_refined_in_PBE0-D3(BJ)_in_dft": ["CuCp(PF3)", "Cp", "CuCp", "PF3"]}, "checks_against_measurements": ["On 24 measured vertical ionisation energies of transition metals' compounds (d⁰ and d¹⁰ halides and oxides, metallocenes and two carbonyls), ωB97M-V is off by a mean of 0.22 eV (2.3%), which passes the limit of 5% that was set beforehand, as do its trends. It had no case like this one, so this counts as unchecked.", "On 23 measured adiabatic ionisation energies of transition metals' compounds (small oxides, carbonyls, Cp compounds and three monofluorides), ωB97M-V is off by a mean of 0.22 eV (2.9%), which passes the limit of 5% that was set beforehand, as do its trends. It had no case like this one, so this counts as unchecked.", "On 36 measured adiabatic electron affinities of transition metals' compounds (mostly oxides and carbonyls, with only two halides), ωB97M-V is off by a mean of 0.20 eV (9.8%), which passes the limit of 12% that was set beforehand, as do its trends. It had no case like this one, so this counts as unchecked.", "On 14 measured vertical detachment energies (two thirds of them of metal halides' closed-shell anions), ωB97M-V is off by a mean of 0.13 eV (2.7%), but that is too few to judge. It gave no value for 1 more. Its mean signed error is -2.0%, and its largest is 0.22 eV. Its differences between related molecules are 17% off, and 5 of the 5 that are clearly not zero have the right sign. The other methods' mean errors are PBE0-D3(BJ) 11.1% on 14, r²SCAN-D4 15.0% on 14, B2GP-PLYP-D3(BJ) 5.4% on 14, CCSD(T) 1.2% on 14.", "On 16 measured thresholds of dissociative ionisation (of halomethanes, three hydrides and three carbonyls), ωB97M-V is off by a mean of 0.25 eV (2.1%), which passes the limit of 3% that was set beforehand, as do its trends. It had no case like this one, so this counts as unchecked.", "Vertical affinities and the other thresholds have no check of their own."], "check_of_the_search": "120 of these molecules, of up to 25 atoms, were drawn at random and calculated again from other starts, with twice the search. Of 63 main-group ones, 59 kept their ionisation energies and adiabatic affinity within 0.05 eV (about 0.5% of an ionisation energy), and in 1 a value changed by over 0.2 eV or only one search found the ion. Of 57 with a transition metal, 54 kept their ionisation energies and adiabatic affinity within 0.05 eV (about 0.5% of an ionisation energy), and in none a value changed by over 0.2 eV or only one search found the ion.", "check_in_a_second_code": "Psi4 1.11 repeated ωB97M-V's single points for 56 small molecules drawn at random, from its own first guess and with no search for the electronic state. Of 99 adiabatic ionisation energies and affinities, 88 agree within 0.02 eV (about 0.2% of an ionisation energy, or 1% of an affinity), and 9 differ by over 0.1 eV. In 8 of those Psi4's total energies are the higher, as they would be if it stopped in a higher state. The median difference is 0.3 meV. ", "doubts": ["Some of these results are doubtful; see the notes after them."], "ionisation": {"vertical_ionisation_energy": {"eV": {"ωB97M-V": 8.13, "PBE0-D3(BJ)": 8.08, "r²SCAN-D4": 8.05, "B2GP-PLYP-D3(BJ)": 8.26}, "agreement": "They agree on its sign, and span 0.21 eV (3% of ωB97M-V's).", "of_which_eV": {"spin–orbit": -0.01}}, "adiabatic_ionisation_energy": {"eV": {"ωB97M-V": 7.81, "PBE0-D3(BJ)": 7.79, "r²SCAN-D4": 7.84, "B2GP-PLYP-D3(BJ)": 8.02}, "agreement": "They agree on its sign, and span 0.23 eV (3% of ωB97M-V's).", "of_which_eV": {"zero-point": -0.08, "spin–orbit": 0.0}}, "the_ion's_relaxation_from_the_neutral's_structure_in_ωB97M-V_eV": -0.25, "the_orbital_that_is_emptied_in_ωB97M-V": {"percent_on": {"C 2p": 83, "Cu 3d": 10}, "rms_radius_Å": 1.9, "without_that_electron_it_is_a": "doublet"}}, "attachment": {"adiabatic_electron_affinity": {"eV": {"ωB97M-V": 0.24, "PBE0-D3(BJ)": 0.33, "r²SCAN-D4": 0.29, "B2GP-PLYP-D3(BJ)": 0.08}, "agreement": "They agree on its sign, and span 0.25 eV (104% of ωB97M-V's).", "of_which_eV": {"zero-point": 0.12, "spin–orbit": 0.0}}, "anion's_vertical_detachment_energy": {"eV": {"ωB97M-V": 2.99, "PBE0-D3(BJ)": 3.0, "r²SCAN-D4": 2.8, "B2GP-PLYP-D3(BJ)": 2.93}, "agreement": "They agree on its sign, and span 0.20 eV (7% of ωB97M-V's).", "of_which_eV": {"spin–orbit": 0.0}}, "the_extra_electron's_orbital_in_the_relaxed_anion_in_ωB97M-V": {"percent_on": {"P 3p": 60, "F 2p": 21, "P 3s": 4, "Cu 3d": 4, "beyond the free atoms' filled and partly filled shells": 4}, "rms_radius_Å": 1.8, "without_that_electron_it_is_a": "singlet"}, "notes": ["At the neutral's structure, CuCp(PF3)⁻ isn't bound in these calculations, so no vertical affinity is given."]}, "breaking": {"a_threshold_is": "The least energy that an electron has to bring, for two parts at rest in their lowest forms. An ion can appear later than that, since no barrier or rate of breaking is calculated, and attachment happens only at the molecule's resonances, which aren't calculated either. A negative threshold means that the step gives out energy. To break a bond into neutrals or an ion pair, an electron usually has to excite the molecule first, which can take several eV more than the energy given. Only the breaks that are listed were calculated, and another, such as one within a ligand or the loss of H2 or HX, may need less.", "breaks": [{"parts": [{"species": "Cu(PF3)", "name": "(trifluorophosphine)copper", "spins": {"Cu(PF3)": "doublet", "Cu(PF3)⁺": "singlet", "Cu(PF3)⁻": "singlet"}, "in_ωB97M-V_eV": {"adiabatic ionisation energy": 6.35, "adiabatic electron affinity": 1.29}}, {"species": "Cp", "name": "cyclopentadienyl radical", "spins": {"Cp": "doublet", "Cp⁺": "triplet", "Cp⁻": "singlet"}, "in_ωB97M-V_eV": {"adiabatic ionisation energy": 8.32, "adiabatic electron affinity": 1.78}}], "thresholds": [{"bond dissociation energy at 0 K": "CuCp(PF3) → Cu(PF3) + Cp", "eV": {"ωB97M-V": 3.85, "PBE0-D3(BJ)": 3.76, "r²SCAN-D4": 3.92, "B2GP-PLYP-D3(BJ)": 4.11}, "agreement": "They agree on its sign, and span 0.35 eV (9% of ωB97M-V's).", "of_which_eV": {"zero-point": -0.19, "spin–orbit": 0.0}}, {"dissociative ionisation": "e⁻ + CuCp(PF3) → Cu(PF3)⁺ + Cp + 2 e⁻", "eV": {"ωB97M-V": 10.2, "PBE0-D3(BJ)": 10.25, "r²SCAN-D4": 10.66, "B2GP-PLYP-D3(BJ)": 10.55}, "agreement": "They agree on its sign, and span 0.46 eV (5% of ωB97M-V's).", "of_which_eV": {"zero-point": -0.15, "spin–orbit": 0.0}, "dissociation_energy_of_CuCp(PF3)⁺_into_these_in_ωB97M-V_eV": 2.39}, {"dissociative ionisation": "e⁻ + CuCp(PF3) → Cu(PF3) + Cp⁺ + 2 e⁻", "eV": {"ωB97M-V": 12.17, "PBE0-D3(BJ)": 12.0, "r²SCAN-D4": 12.12, "B2GP-PLYP-D3(BJ)": 12.3}, "agreement": "They agree on its sign, and span 0.30 eV (2% of ωB97M-V's).", "of_which_eV": {"zero-point": -0.11, "spin–orbit": 0.0}, "dissociation_energy_of_CuCp(PF3)⁺_into_these_in_ωB97M-V_eV": 4.36}, {"dissociative attachment": "e⁻ + CuCp(PF3) → Cu(PF3)⁻ + Cp", "eV": {"ωB97M-V": 2.56, "PBE0-D3(BJ)": 2.39, "r²SCAN-D4": 2.53, "B2GP-PLYP-D3(BJ)": 2.81}, "agreement": "They agree on its sign, and span 0.42 eV (16% of ωB97M-V's).", "of_which_eV": {"zero-point": -0.22, "spin–orbit": 0.0}, "dissociation_energy_of_CuCp(PF3)⁻_into_these_in_ωB97M-V_eV": 2.8}, {"dissociative attachment": "e⁻ + CuCp(PF3) → Cu(PF3) + Cp⁻", "eV": {"ωB97M-V": 2.07, "PBE0-D3(BJ)": 2.02, "r²SCAN-D4": 2.24, "B2GP-PLYP-D3(BJ)": 2.28}, "agreement": "They agree on its sign, and span 0.26 eV (13% of ωB97M-V's).", "of_which_eV": {"zero-point": -0.19, "spin–orbit": 0.0}, "dissociation_energy_of_CuCp(PF3)⁻_into_these_in_ωB97M-V_eV": 2.31}, {"ion pair": "e⁻ + CuCp(PF3) → Cu(PF3)⁺ + Cp⁻ + e⁻", "eV": {"ωB97M-V": 8.42, "PBE0-D3(BJ)": 8.52, "r²SCAN-D4": 8.97, "B2GP-PLYP-D3(BJ)": 8.71}, "agreement": "They agree on its sign, and span 0.55 eV (7% of ωB97M-V's).", "of_which_eV": {"zero-point": -0.15, "spin–orbit": 0.0}}]}, {"parts": [{"species": "CuCp", "name": "(cyclopentadienyl)copper", "spins": {"CuCp": "singlet", "CuCp⁺": "doublet", "CuCp⁻": "doublet"}, "in_ωB97M-V_eV": {"adiabatic ionisation energy": 7.52, "adiabatic electron affinity": 0.72}}, {"species": "PF3", "name": "phosphorus trifluoride", "spins": {"PF3": "singlet", "PF3⁺": "doublet", "PF3⁻": "doublet"}, "in_ωB97M-V_eV": {"adiabatic ionisation energy": 11.4, "adiabatic electron affinity": -0.36}}], "thresholds": [{"bond dissociation energy at 0 K": "CuCp(PF3) → CuCp + PF3", "eV": {"ωB97M-V": 1.72, "PBE0-D3(BJ)": 1.94, "r²SCAN-D4": 2.39, "B2GP-PLYP-D3(BJ)": 2.09}, "agreement": "They agree on its sign, and span 0.67 eV (39% of ωB97M-V's).", "of_which_eV": {"zero-point": -0.09, "spin–orbit": 0.0}}, {"dissociative ionisation": "e⁻ + CuCp(PF3) → CuCp⁺ + PF3 + 2 e⁻", "eV": {"ωB97M-V": 9.24, "PBE0-D3(BJ)": 9.38, "r²SCAN-D4": 9.73, "B2GP-PLYP-D3(BJ)": 9.69}, "agreement": "They agree on its sign, and span 0.49 eV (5% of ωB97M-V's).", "of_which_eV": {"zero-point": -0.16, "spin–orbit": 0.0}, "dissociation_energy_of_CuCp(PF3)⁺_into_these_in_ωB97M-V_eV": 1.43}, {"dissociative ionisation": "e⁻ + CuCp(PF3) → CuCp + PF3⁺ + 2 e⁻", "eV": {"ωB97M-V": 13.12, "PBE0-D3(BJ)": 13.13, "r²SCAN-D4": 13.42, "B2GP-PLYP-D3(BJ)": 13.34}, "agreement": "They agree on its sign, and span 0.30 eV (2% of ωB97M-V's).", "of_which_eV": {"zero-point": -0.06, "spin–orbit": 0.0}, "dissociation_energy_of_CuCp(PF3)⁺_into_these_in_ωB97M-V_eV": 5.31}, {"dissociative attachment": "e⁻ + CuCp(PF3) → CuCp⁻ + PF3", "eV": {"ωB97M-V": 1.0, "PBE0-D3(BJ)": 1.07, "r²SCAN-D4": 1.33, "B2GP-PLYP-D3(BJ)": 1.3}, "agreement": "They agree on its sign, and span 0.33 eV (33% of ωB97M-V's).", "of_which_eV": {"zero-point": -0.14, "spin–orbit": 0.0}, "dissociation_energy_of_CuCp(PF3)⁻_into_these_in_ωB97M-V_eV": 1.24}, {"dissociative attachment": "e⁻ + CuCp(PF3) → CuCp + PF3⁻", "eV": {"ωB97M-V": 2.09, "PBE0-D3(BJ)": 2.15, "r²SCAN-D4": 2.56, "B2GP-PLYP-D3(BJ)": 2.43}, "agreement": "They agree on its sign, and span 0.47 eV (22% of ωB97M-V's).", "of_which_eV": {"zero-point": -0.17, "spin–orbit": 0.0}, "dissociation_energy_of_CuCp(PF3)⁻_into_these_in_ωB97M-V_eV": 2.33}, {"ion pair": "e⁻ + CuCp(PF3) → CuCp⁺ + PF3⁻ + e⁻", "eV": {"ωB97M-V": 9.6, "PBE0-D3(BJ)": 9.59, "r²SCAN-D4": 9.9, "B2GP-PLYP-D3(BJ)": 10.03}, "agreement": "They agree on its sign, and span 0.44 eV (5% of ωB97M-V's).", "of_which_eV": {"zero-point": -0.24, "spin–orbit": 0.0}}]}], "notes": ["In ωB97M-V the lowest dissociative ionisation here is e⁻ + CuCp(PF3) → CuCp⁺ + PF3 + 2 e⁻, at 9.24 eV. It's the lowest in the other methods too.", "In ωB97M-V the lowest dissociative attachment here is e⁻ + CuCp(PF3) → CuCp⁻ + PF3, at 1.00 eV. It's the lowest in the other methods too."]}, "structures": [{"species": "CuCp(PF3)", "spin": "singlet", "in_ωB97X-D3(BJ)": {"parts": [{"part": "Cu", "count": 1, "Hirshfeld_charge_e": 0.34}, {"part": "Cp", "count": 1, "distances_Å": {"Cu–C": [2.184, 2.184, 2.185, 2.185, 2.185]}, "Hirshfeld_charge_e": -0.35}, {"part": "PF3", "count": 1, "distances_Å": {"Cu–P": 2.073}, "Hirshfeld_charge_e": 0.0}], "angles_degrees": {"Cp–Cu–P": [179]}, "zero_point_energy_eV": 2.582, "atoms_Å": "Cu 0.000 0.000 0.000; C 0.877 0.821 1.824; C 0.082 -0.316 2.160; C 0.638 -1.453 1.502; C 1.777 -1.020 0.759; C 1.925 0.385 0.959; H 0.726 1.838 2.185; H -0.784 -0.318 2.822; H 0.271 -2.477 1.573; H 2.432 -1.655 0.162; H 2.715 1.011 0.543; F -1.231 -0.715 -2.794; P -1.214 0.341 -1.646; F -2.753 0.480 -1.435; F -0.984 1.619 -2.510"}}, {"species": "CuCp(PF3)⁺", "spin": "doublet", "⟨S²⟩_in_ωB97M-V": 0.76, "starts_relaxed": {"by the learned potential": 22, "by DFT": 3}, "in_ωB97X-D3(BJ)": {"parts": [{"part": "Cu", "count": 1, "Hirshfeld_charge_e": 0.43, "Hirshfeld_spin": 0.16}, {"part": "Cp", "count": 1, "distances_Å": {"Cu–C": [2.249, 2.254, 2.274, 2.28, 2.282]}, "Hirshfeld_charge_e": 0.34, "Hirshfeld_spin": 0.81}, {"part": "PF3", "count": 1, "distances_Å": {"Cu–P": 2.199}, "Hirshfeld_charge_e": 0.23, "Hirshfeld_spin": 0.02}], "angles_degrees": {"Cp–Cu–P": [172]}, "zero_point_energy_eV": 2.498, "atoms_Å": "Cu 0.000 0.000 0.000; C 0.925 0.905 1.877; C 0.259 -0.262 2.223; C 0.908 -1.395 1.513; C 1.955 -0.889 0.748; C 1.996 0.538 0.968; H 0.722 1.910 2.248; H -0.575 -0.355 2.920; H 0.620 -2.443 1.610; H 2.649 -1.460 0.131; H 2.726 1.227 0.538; F -1.531 -0.697 -2.729; P -1.178 0.473 -1.796; F -2.557 1.114 -1.570; F -0.524 1.466 -2.770"}}, {"species": "CuCp(PF3)⁻", "spin": "doublet", "⟨S²⟩_in_ωB97M-V": 0.75, "starts_relaxed": {"by the learned potential": 18, "by DFT": 3}, "in_ωB97X-D3(BJ)": {"parts": [{"part": "Cu", "count": 1, "Hirshfeld_charge_e": 0.31, "Hirshfeld_spin": 0.08}, {"part": "Cp", "count": 1, "distances_Å": {"Cu–C": [2.286, 2.293, 2.298, 2.305, 2.306]}, "Hirshfeld_charge_e": -0.62, "Hirshfeld_spin": 0.01}, {"part": "PF3", "count": 1, "distances_Å": {"Cu–P": 2.191}, "Hirshfeld_charge_e": -0.69, "Hirshfeld_spin": 0.9}], "angles_degrees": {"Cp–Cu–P": [180]}, "zero_point_energy_eV": 2.459, "atoms_Å": "Cu 0.000 0.000 0.000; C 0.926 0.645 1.988; C 0.169 -0.537 2.228; C 0.760 -1.596 1.481; C 1.886 -1.070 0.783; C 1.989 0.315 1.097; H 0.732 1.630 2.418; H -0.712 -0.617 2.867; H 0.412 -2.631 1.450; H 2.550 -1.629 0.123; H 2.749 1.003 0.721; F -1.759 -0.767 -2.599; P -1.288 0.497 -1.702; F -2.836 0.475 -0.961; F -0.122 0.848 -2.909"}}], "notes_on_the_results": {"doubts": ["CuCp⁻ keeps 1 imaginary mode, of up to 67i cm⁻¹, which pushing the atoms that way didn't remove."]}, "run_times": ["ωB97X-D3(BJ) relaxations of a neutral species, with its vibrations, and its single points in four functionals and with spin–orbit coupling, and its ions at that structure, its Hartree–Fock orbitals and its dipole in small fields, in PySCF, 2 runs (11 to 15 atoms): 721 to 1,431 s each on 8 vCPUs (AMD EPYC).", "search over the ions' shapes, conformers and spins, with the learned potential OrbMol-v2, 5 runs (4 to 15 atoms): 19 to 50 s each on 4 vCPUs (AMD EPYC).", "ωB97X-D3(BJ) relaxations of a cation, with its vibrations, and its single points in four functionals and with spin–orbit coupling, in PySCF, 2 runs (11 to 15 atoms): 880 to 2,257 s each on 8 vCPUs (AMD EPYC).", "ωB97X-D3(BJ) relaxations of an anion, with its vibrations, and its single points in four functionals and with spin–orbit coupling, in PySCF, 2 runs (11 to 15 atoms): 577 to 2,870 s each on 8 vCPUs (AMD EPYC).", "search over shapes, conformers and spins, with the learned potential OrbMol-v2 (5 atoms): 18 s on 4 vCPUs (AMD EPYC).", "ωB97X-D3(BJ) relaxations of a neutral species, with its vibrations, and its single points in four functionals and with spin–orbit coupling, and its ions at that structure, its Hartree–Fock orbitals and its dipole in small fields, in PySCF, 3 runs (4 to 10 atoms): 63 to 670 s each on 4 vCPUs (AMD EPYC).", "ωB97X-D3(BJ) relaxations of a cation, with its vibrations, and its single points in four functionals and with spin–orbit coupling, in PySCF, 3 runs (4 to 10 atoms): 135 to 537 s each on 4 vCPUs (AMD EPYC).", "ωB97X-D3(BJ) relaxations of an anion, with its vibrations, and its single points in four functionals and with spin–orbit coupling, in PySCF, 3 runs (4 to 10 atoms): 226 to 694 s each on 4 vCPUs (AMD EPYC).", "ωB97X-D3(BJ) relaxations of a neutral species, with a single point in ωB97M-V, in PySCF (5 atoms): 43 s on 4 vCPUs (AMD EPYC)."]}